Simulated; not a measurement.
{"molecule": "AuO", "what": "The cross section and rate for the ionisation of gold monoxide by electrons, with its polarisability, in the gas", "formula": "AuO", "about": "Each species is calculated as one molecule in vacuum, in its lowest form found. Molecules are chosen to fill series, and some have never been made.", "series": ["The ions of MO, in the gas"], "method": {"structure": "The lowest form found of the neutral, a doublet, from starts that the learned potential OrbMol-v2 proposed. It was relaxed in ωB97X-D3(BJ), in PySCF.", "cross_section": "The binary-encounter-Bethe (BEB) model of Kim and Rudd (Phys. Rev. A 50, 3954), a formula with no fitted constant, on the binding and kinetic energies of Hartree–Fock orbitals from PySCF 2.15.1. Those are in def2-TZVP. The level with the largest share (97%) of the orbital that ωB97X-D3(BJ)'s ion lacks is moved to ωB97M-V's vertical ionisation energy, as is any that lies above that, and the others keep Hartree–Fock's energies, which are often too deep. The rates depend strongly on those levels, so they're rougher than the peak. It's the total over all the ions that a collision gives, but leaves out excitation followed by autoionisation. Orbitals of like energies are listed together. Atoms beyond Ne have that basis uncontracted, and SBKJC core potentials, after Huo and Kim (Chem. Phys. Lett. 319, 576). Ionisation from those cores is left out.", "on_G₀W₀'s_levels": "The same sum, on ωB97X-D3(BJ)'s orbitals in that basis, with their binding energies from PySCF's G₀W₀ (density-fitted, by analytic continuation), and with no level moved. Each estimates a band of the photoelectron spectrum, without spin–orbit coupling, though beyond about 20 eV a real band often breaks up into satellites. Levels that DFT puts deeper than 40 eV only keep DFT's energies, and are marked so. A level's make-up is Löwdin's, in the free atoms' orbitals. Each spin has levels of its own, which only roughly stand for the ion's multiplets.", "dipole_and_polarisability": "ωB97M-V without its VV10 term, in PySCF, with all electrons in x2c-TZVPPall and diffuse functions. The polarisability is the electronic part alone, from the dipole in small static fields."}, "checks_against_measurements": ["On 1 measured peak cross section of a transition metal's compound, BEB on Hartree–Fock's levels is off by 0.30 Å² (2.0%), but that is too few to judge. BEB on G₀W₀'s levels is off by 9.7%.", "The rates, and the cross sections away from the peak, aren't checked.", "On 23 measured first photoelectron bands of transition metals' compounds (mostly closed shells), G₀W₀ is off by a mean of 0.25 eV (2.6%) and at most 0.7 eV, which passes the limit of 5% that was set beforehand. Their deeper levels aren't checked.", "On 16 measured polarisabilities (of hydrides, halides, three metallocenes and OsO4), ωB97M-V is off by a mean of 0.31 Å³ (3.6%), which passes the limit of 6% that was set beforehand, as do its trends. It had no case like this one, so this counts as unchecked."], "vertical_ionisation_energy_eV": {"ωB97M-V": 9.79, "PBE0-D3(BJ)": 9.87, "r²SCAN-D4": 9.96, "B2GP-PLYP-D3(BJ)": 10.01, "CCSD(T)": 9.95}, "Hartree–Fock_orbitals_[binding_eV,kinetic_eV,electrons]": [[9.8, 40.9, 1], [10.9, 68.1, 1, "moved to the ionisation energy"], [11.1, 60.0, 1], [12.0, 73.2, 1], [13.0, 74.6, 1], [13.3, 69.2, 4], [13.7, 67.3, 1], [14.1, 64.7, 1], [14.8, 62.3, 1], [15.3, 62.3, 1], [16.3, 65.2, 1], [17.0, 64.3, 1], [29.9, 76.4, 1], [35.1, 83.2, 1], [76.0, 67.9, 6], [128.6, 52.2, 2], [559.4, 794.7, 2]], "BEB_cross_section_Å²": {"10 eV": 0.0197, "12 eV": 0.258, "15 eV": 0.957, "20 eV": 2.53, "30 eV": 4.71, "50 eV": 6.6, "70 eV": 7.14, "100 eV": 7.19, "200 eV": 6.09, "500 eV": 3.8, "1000 eV": 2.36}, "its_peak": {"eV": 86, "Å²": 7.23}, "BEB_rate_coefficient_for_Maxwellian_electrons_m³_per_s": {"kT = 2 eV": {"value": 1.6e-16, "with_the_methods'_highest_and_lowest_ionisation_energies": [1.4e-16, 1.6e-16]}, "kT = 3 eV": {"value": 1.3e-15, "with_the_methods'_highest_and_lowest_ionisation_energies": [1.3e-15, 1.3e-15]}, "kT = 5 eV": {"value": 9e-15, "with_the_methods'_highest_and_lowest_ionisation_energies": [8.7e-15, 9e-15]}, "kT = 10 eV": {"value": 4.8e-14, "with_the_methods'_highest_and_lowest_ionisation_energies": [4.7e-14, 4.8e-14]}}, "on_G₀W₀'s_levels": {"G₀W₀_levels_[binding_eV,kinetic_eV,electrons,make-up]": [[9.8, 68.9, 1, "73% O 2p, 25% Au 5d"], [10.2, 44.5, 1, "39% Au 6s, 30% O 2p"], [10.5, 51.2, 1, "40% Au 5d, 30% Au 6s"], [10.5, 71.9, 1, "65% O 2p, 34% Au 5d"], [11.4, 74.7, 1, "59% Au 5d, 40% O 2p"], [12.1, 68.4, 4, "100% Au 5d"], [12.6, 64.8, 1, "92% Au 5d"], [13.4, 62.3, 2, "70% Au 5d, 30% O 2p"], [13.6, 66.5, 1, "53% Au 5d, 41% O 2p"], [14.3, 64.6, 2, "55% O 2p, 42% Au 5d"], [26.9, 79.2, 1, "90% O 2s"], [29.1, 82.8, 1, "92% O 2s"], [68.0, 68.6, 6, "100% Au 5p", "DFT's"], [116.6, 53.7, 2, "100% Au 5s", "DFT's"], [523.7, 794.0, 2, "100% O 1s", "DFT's"]], "BEB_cross_section_Å²": {"10 eV": 0.00726, "12 eV": 0.315, "15 eV": 1.4, "20 eV": 3.27, "30 eV": 5.66, "50 eV": 7.67, "70 eV": 8.2, "100 eV": 8.18, "200 eV": 6.85, "500 eV": 4.23, "1000 eV": 2.62}, "its_peak": {"eV": 82, "Å²": 8.26}, "BEB_rate_coefficient_for_Maxwellian_electrons_m³_per_s": {"kT = 2 eV": 2.1e-16, "kT = 3 eV": 1.8e-15, "kT = 5 eV": 1.2e-14, "kT = 10 eV": 5.8e-14}, "agreement": "Its first level, at 9.81 eV, is within 1% of ωB97M-V's vertical ionisation energy without its spin–orbit shift. Its peak is 14% above that on Hartree–Fock's levels, and its rate at kT = 3 eV is 33% above theirs."}, "in_ωB97M-V": {"dipole_moment_D": 3.86, "mean_polarisability_Å³": 5.32}, "atoms_in_ωB97X-D3(BJ)_Å": "Au 0.000 0.000 0.000; O -1.023 -1.590 -0.269", "run_times": ["ωB97X-D3(BJ) relaxations of a neutral species, with its vibrations, and its single points in four functionals and with spin–orbit coupling, and its ions at that structure, its Hartree–Fock orbitals and its dipole in small fields, in PySCF (2 atoms): 281 s on 4 vCPUs (AMD EPYC).", "ωB97X-D3(BJ) single points of a neutral and its cation, with the neutral's Hartree–Fock orbitals and G0W0 levels, in PySCF (2 atoms): 26 s on 4 vCPUs (Intel Xeon)."]}